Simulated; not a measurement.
{"series": "Pd through sheets with O in place of one chalcogen of the upper face", "what_changes": "the sheet", "about": "These values are gathered from the members' own records, and the series may have further members that aren't given here. A pair of members is compared in the methods that have both. The methods disagree on it if two put it in opposite orders, each by more than any stated margin, and it's otherwise too close to tell if one is within that margin. Signs are counted likewise. A percentage is null where the mean size is within the margin. Agreement between methods doesn't show that they're right.", "quantities": [{"quantity": "the barrier for one neutral atom to pass through, from where it lands on the upper face (0 where it falls into the opening; a low one can hide a deep trap, as it leaves out the energy to get away), in eV", "methods_and_checks": ["Plane-wave PAW DFT in our DFT code, on a neutral, free-standing sheet. r²SCAN+rVV10 (in TaS₂ and NbS₂, rev-vdW-DF2) relaxed the minima and paths, which the learned potential PET-MAD-S 1.6 proposed, and the other functionals are single points at its structures. The barriers are unchecked, as we found no measured one for a metal's passage through a known opening. Against related measurements, mostly on supported sheets or bulk crystals, r²SCAN+rVV10 missed two of our marks. Taking a top under the free atom's energy plus 0.3 eV as passable, it gave 4 of 5 reported outcomes (3 of them inferred with DFT's help), but not the only one that was blocked, Au at bilayer silica. For K on graphene it gave a binding 46% (0.46 eV) stronger, and a height just over 7% lower, than those on graphite, against marks of 25% and 7%. It met our marks on 6 bond lengths in graphene's holes (1.2% off on average; 4 are EXAFS fits of N-doped carbon powders) and on adatoms' sites and magnetism (5 of 6 right, but not Co's site). The search can miss a lower path or minimum. A second one, with other random starts and twice the effort, moved 5 of 58 random cases' barriers by over 0.1 eV: one down by 0.4 eV (53%), and four up by 8 to 14%. Another learned potential led DFT to a barrier over 0.1 eV lower in 2 of 27 (by 4 to 5%), and to such a deeper minimum in 1 of 28 (by 7% of its binding). Cells about twice as large moved 10 barriers by 0.05 eV on average (1.5% of their mean, but 45% of the smallest), and their binding energies by up to 7%, though the cases that depend most on the k-mesh weren't among them. In 4 cases VASP, on the same structures, differed by up to 0.02 eV in the barrier (at most 8%) and up to 0.13 eV in the binding energy (29% of that one)."], "members": [{"member": "monolayer 1H-MoSe₂", "r²SCAN+rVV10": 3.06, "HSE06+rVV10": 3.23, "rev-vdW-DF2": 2.94, "RPBE": 3.17}, {"member": "monolayer 1H-MoS₂", "note": "The top is a crossing of two electronic states, and not a smooth saddle. Other functionals would put that crossing elsewhere, so their single points there are probably too low.", "r²SCAN+rVV10": 5.16, "HSE06+rVV10": 4.83, "rev-vdW-DF2": 5.11, "RPBE": 5.58}, {"member": "monolayer 1H-MoTe₂", "r²SCAN+rVV10": 1.29, "HSE06+rVV10": 1.42, "rev-vdW-DF2": 1.23, "RPBE": 1.49}, {"member": "monolayer 1H-TaS₂", "note": "A trap lies on the path, out of which the atom has to climb about 2.8 eV in rev-vdW-DF2, more than the barrier from above.", "rev-vdW-DF2": 2.52, "r²SCAN+rVV10": 2.59, "RPBE": 2.69}, {"member": "monolayer 1H-WSe₂", "r²SCAN+rVV10": 3.44, "HSE06+rVV10": 3.47, "rev-vdW-DF2": 3.4, "RPBE": 3.81}], "agreement": {"margin": 0.1, "all methods": {"on_each_member's_sign": {"agree": 5, "disagree": 0}, "on_each_pair's_order": {"agree": 10, "disagree": 0}}, "rev-vdW-DF2 against r²SCAN+rVV10": {"on_each_member's_sign": {"agree": 5, "disagree": 0}, "on_each_pair's_order": {"agree": 10, "disagree": 0}, "mean_difference": -0.068, "mean_absolute_difference_as_percent_of_the_mean_size": 2.2, "mean_absolute_difference_in_changes_between_members_as_percent_of_their_mean_size": 2.1}, "RPBE against r²SCAN+rVV10": {"on_each_member's_sign": {"agree": 5, "disagree": 0}, "on_each_pair's_order": {"agree": 10, "disagree": 0}, "mean_difference": 0.24, "mean_absolute_difference_as_percent_of_the_mean_size": 7.7, "mean_absolute_difference_in_changes_between_members_as_percent_of_their_mean_size": 10.5}, "HSE06+rVV10 against r²SCAN+rVV10": {"on_each_member's_sign": {"agree": 4, "disagree": 0}, "on_each_pair's_order": {"agree": 6, "disagree": 0}, "mean_difference": 0.0, "mean_absolute_difference_as_percent_of_the_mean_size": 5.1, "mean_absolute_difference_in_changes_between_members_as_percent_of_their_mean_size": 13.3}}}, {"quantity": "the atom's binding energy in the deepest minimum that was found at the opening with the sheet's atoms in their places, from the free atom (positive where it binds), in eV", "methods_and_checks": ["Plane-wave PAW DFT in our DFT code, on a neutral, free-standing sheet. r²SCAN+rVV10 (in TaS₂ and NbS₂, rev-vdW-DF2) relaxed the minima and paths, which the learned potential PET-MAD-S 1.6 proposed, and the other functionals are single points at its structures. The barriers are unchecked, as we found no measured one for a metal's passage through a known opening. Against related measurements, mostly on supported sheets or bulk crystals, r²SCAN+rVV10 missed two of our marks. Taking a top under the free atom's energy plus 0.3 eV as passable, it gave 4 of 5 reported outcomes (3 of them inferred with DFT's help), but not the only one that was blocked, Au at bilayer silica. For K on graphene it gave a binding 46% (0.46 eV) stronger, and a height just over 7% lower, than those on graphite, against marks of 25% and 7%. It met our marks on 6 bond lengths in graphene's holes (1.2% off on average; 4 are EXAFS fits of N-doped carbon powders) and on adatoms' sites and magnetism (5 of 6 right, but not Co's site). The search can miss a lower path or minimum. A second one, with other random starts and twice the effort, moved 5 of 58 random cases' barriers by over 0.1 eV: one down by 0.4 eV (53%), and four up by 8 to 14%. Another learned potential led DFT to a barrier over 0.1 eV lower in 2 of 27 (by 4 to 5%), and to such a deeper minimum in 1 of 28 (by 7% of its binding). Cells about twice as large moved 10 barriers by 0.05 eV on average (1.5% of their mean, but 45% of the smallest), and their binding energies by up to 7%, though the cases that depend most on the k-mesh weren't among them. In 4 cases VASP, on the same structures, differed by up to 0.02 eV in the barrier (at most 8%) and up to 0.13 eV in the binding energy (29% of that one)."], "members": [{"member": "monolayer 1H-MoSe₂", "r²SCAN+rVV10": 2.5, "HSE06+rVV10": 2.06, "rev-vdW-DF2": 2.19, "RPBE": 1.42}, {"member": "monolayer 1H-MoS₂", "note": "The top is a crossing of two electronic states, and not a smooth saddle. Other functionals would put that crossing elsewhere, so their single points there are probably too low.", "r²SCAN+rVV10": 2.66, "HSE06+rVV10": 2.15, "rev-vdW-DF2": 2.35, "RPBE": 1.55}, {"member": "monolayer 1H-MoTe₂", "r²SCAN+rVV10": 2.86, "HSE06+rVV10": 2.47, "rev-vdW-DF2": 2.52, "RPBE": 1.77}, {"member": "monolayer 1H-TaS₂", "rev-vdW-DF2": 3.12, "r²SCAN+rVV10": 3.25, "RPBE": 2.34}, {"member": "monolayer 1H-WSe₂", "r²SCAN+rVV10": 2.27, "HSE06+rVV10": 1.88, "rev-vdW-DF2": 1.97, "RPBE": 1.19}], "agreement": {"margin": 0.1, "all methods": {"on_each_member's_sign": {"agree": 5, "disagree": 0}, "on_each_pair's_order": {"agree": 9, "disagree": 0, "too_close_to_tell": 1}}, "rev-vdW-DF2 against r²SCAN+rVV10": {"on_each_member's_sign": {"agree": 5, "disagree": 0}, "on_each_pair's_order": {"agree": 10, "disagree": 0}, "mean_difference": -0.278, "mean_absolute_difference_as_percent_of_the_mean_size": 10.3, "mean_absolute_difference_in_changes_between_members_as_percent_of_their_mean_size": 18.5}, "RPBE against r²SCAN+rVV10": {"on_each_member's_sign": {"agree": 5, "disagree": 0}, "on_each_pair's_order": {"agree": 10, "disagree": 0}, "mean_difference": -1.05, "mean_absolute_difference_as_percent_of_the_mean_size": 38.9, "mean_absolute_difference_in_changes_between_members_as_percent_of_their_mean_size": 17.7}, "HSE06+rVV10 against r²SCAN+rVV10": {"on_each_member's_sign": {"agree": 4, "disagree": 0}, "on_each_pair's_order": {"agree": 5, "disagree": 0, "too_close_to_tell": 1}, "mean_difference": -0.432, "mean_absolute_difference_as_percent_of_the_mean_size": 16.8, "mean_absolute_difference_in_changes_between_members_as_percent_of_their_mean_size": 21.2}}}]}